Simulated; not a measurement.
{"formula": "BaCu6Ge2S8", "space_group": "Pbcm", "property": "point defect", "of": {"defect": "Al on Ge's site", "site": ["Ge", "4d", 0.4566, 0.9573, 0.25]}, "method": {"name": "r²SCAN supercell at one k-point, searched from several starting structures in PBEsol, corrected for its size, and set against HSE06's band edges", "program": "VASP 6.6.1, with our DFT code for the band edges and the permittivity, and pydefect 0.10.1 for the correction", "known_error": "Twenty-four acceptors' levels were 0.26 eV from measured ones on average, and mostly too deep; formation energies were 0.5 eV off for Schottky and Frenkel pairs, nearly all in halides, and a like calculation of neutral oxygen vacancies was 0.8 eV off."}, "notes": ["Charges from +1 to −1 were calculated, in a supercell of 136 atoms whose images lie 12.2 Å apart. There, at one mean-value k-point, away from Γ, VASP relaxed nine defect structures with PBEsol, and then, with r²SCAN, the best at each charge that the defect held. A relaxation stops, often at its first step in the second functional, once it is predicted to gain under 4 meV more in the first or 8 meV in the second, and that gain is counted. One that runs out of steps may have up to 50 meV left. The size correction (after Kumagai and Oba) uses a static permittivity of 11.2 to 12.6 by axis. Of two sites it is on the one that is lowest at a charge of −1, by 0.09 eV in PBEsol. Its other charges were started only there, and on another site its levels may differ.", "Only the nearest neighbours are listed, so longer bonds may be left out.", "The remaining notes are on the crystal's structure and ground state.", "r²SCAN puts Cu's and Ag's filled d levels too high, so such a compound's gap is typically 0.6 to 1.1 eV too narrow, and can close."], "structure": {"cell": {"a": 6.109, "b": 11.979, "c": 17.485}, "sites": [["Ba", "4d", 0.0693, 0.2281, 0.25], ["Cu", "8e", 0.0517, 0.0042, 0.6285], ["Cu", "8e", 0.4424, 0.5926, 0.5469], ["Cu", "8e", 0.4924, 0.2059, 0.1247], ["Ge", "4c", 0.0082, 0.25, 0], ["Ge", "4d", 0.4566, 0.9573, 0.25], ["S", "4d", 0.1903, 0.4962, 0.25], ["S", "4d", 0.4219, 0.7716, 0.25], ["S", "8e", 0.2251, 0.63, 0.0556], ["S", "8e", 0.2285, 0.1656, 0.584], ["S", "8e", 0.3128, 0.0269, 0.1404]], "relaxed_in": "r²SCAN", "starting_structure": "a calculated one from the Materials Project"}, "values": {"host_band_gap_eV": 2.09, "stable_charges": [0, -1], "transition_levels": [{"charges": "0/-1", "above_valence_band_eV": 0.09, "below_conduction_band_eV": 2.0, "kind": "shallow acceptor"}], "formation_energy_with_fermi_level_at_valence_band_top_eV": {"0": 0.77, "-1": 0.86}, "formation_energy_with_fermi_level_in_mid_gap_eV": -0.18, "growth_for_these_energies": {"favours_the_defect": "most", "chemical_potentials_from_elements_at_0_K_eV": {"Al": -2.54, "Ge": -0.68}, "in_equilibrium_with": ["the phases into which the crystal would decompose, in its place", "solid Cu₃GeS₄ from Alexandria", "solid BaCu₂GeS₄ from the Materials Project", "solid Ba₂Al₂S₅ (structure by analogy)", "solid BaCu₃S₃ from Alexandria"]}}, "ground_state": {"method": "r²SCAN", "program": "our DFT code", "energy_above_hull_meV_per_atom": 24, "magnetic_order": "none"}, "notes_on_the_results": {"notes": ["Aligned by the mean electrostatic potential, HSE06's valence-band top lies 0.71 eV below r²SCAN's, and its conduction-band bottom 0.17 eV above r²SCAN's, whose gap is 1.21 eV with the supercell's settings. Unless it is said below, a deep level stays put while those edges move, so its depth changes by that edge's shift.", "The level (0/−1) is shallow: no deeper state of its hole was found by a search that began in PBEsol, and a hydrogen-like model with a calculated band mass of 0.91 free-electron masses binds it by roughly 0.09 eV.", "At a charge of −1, it has 4 S at 2.22 to 2.28 Å, where Ge had 4 S at 2.21 to 2.27 Å.", "These energies put the crystal 24 meV per atom above its competing phases of other formulas, which is within the functional's error, so it is taken as level with them, which narrows the chemical potentials' range or fixes them.", "With the Fermi level less than 1.23 eV below the conduction-band bottom its energy is below zero, so it would form until it had pushed the Fermi level back."]}, "run_times": {"this_property": ["Our DFT code, r²SCAN single point (68 atoms, 8 k-points): 21 s on 16 vCPUs (AMD EPYC).", "Our DFT code, HSE06 single point with band energies (68 atoms, 4 k-points, bands at 3 k-points): 11 min on 32 vCPUs (AMD EPYC).", "Our DFT code, r²SCAN single point with band energies (68 atoms, 20 k-points, bands at 4 k-points): 33 s on 16 vCPUs (AMD EPYC).", "Our DFT code, r²SCAN DFPT Γ-point phonons, permittivity and Born charges with their ground state (68 atoms, 24 k-points, further k-points of its own for the field's response): 22 min on 16 vCPUs (AMD EPYC).", "pydefect, finite-size charge corrections, 10 runs: 2 to 3 s each on 4 vCPUs (Intel Xeon), summing to 23 s.", "Its runs, timed or not, include those on the perfect crystal, and any on an element, but not those behind its hull of competing phases."]}}